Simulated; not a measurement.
{"formula": "Ti3Ni2Pd2P4", "space_group": "Pm", "property": "plasma frequency and Fermi velocity", "method": {"name": "r²SCAN", "program": "The DFT code and BoltzTraP2 26.3.1", "known_error": "In our tests on 28 metals, its plasma frequencies missed the measured ones by 13% in the median and were mostly too high, most of all in the magnets Fe and FeSn, at 1.7 and 2.6 times the measured."}, "notes": ["BoltzTraP2 interpolated the bands from 950 irreducible k-points. The sums over the Fermi surface are at 300 K, without spin–orbit coupling. The plasma frequency is Drude's, unscreened. All electrons are taken to have one mean free path λ, which isn't calculated. Correlations that make electrons heavier are left out."], "caution": "Some of these results are doubtful; see the notes after them.", "structure": {"cell": {"a": 6.185, "b": 3.621, "c": 6.987, "beta": 90.23}, "sites": [["Ti", "1a", 0, 0, 0], ["Ti", "1a", 0.5001, 0, 0.1471], ["Ti", "1b", 0.0606, 0.5, 0.6273], ["Ni", "1a", 0.8974, 0, 0.3712], ["Ni", "1b", 0.156, 0.5, 0.2565], ["Pd", "1a", 0.3874, 0, 0.7401], ["Pd", "1b", 0.6852, 0.5, 0.8777], ["P", "1a", 0.2696, 0, 0.4215], ["P", "1a", 0.7893, 0, 0.6749], ["P", "1b", 0.2793, 0.5, 0.9545], ["P", "1b", 0.7844, 0.5, 0.2131]], "relaxed_in": "r²SCAN", "starting_structure": "a calculated one from the Open Quantum Materials Database"}, "values": {"plasma_frequency_eV": 1.1, "rms_fermi_velocity_1e5_m_per_s": 1.72, "resistivity_times_mean_free_path_1e-16_ohm_m2": 77.5, "lowest_plasma_frequency_eV": 0.9, "highest_plasma_frequency_eV": 1.34, "resistivity_times_mean_free_path_along_best_axis_1e-16_ohm_m2": 59.0, "resistivity_times_mean_free_path_along_worst_axis_1e-16_ohm_m2": 111}, "ground_state": {"method": "r²SCAN", "program": "dft", "energy_above_hull_meV_per_atom": 26, "magnetic_order": "none"}, "notes_on_the_results": {"notes": ["The plasma frequency is 1.34 eV at 23° from a, 1.02 along b and 0.90 at 19° from [101], with a root mean square of 1.10. On their own k-mesh, these sums have 0.22 states per eV and atom at the Fermi level.", "The resistivity times λ is 59.0 × 10⁻¹⁶ Ω m² at 22° from a, 78.2 along b and 111 at 20° from [101], with a harmonic mean of 77.5.", "In this method it has few carriers, whose number rests on a slight overlap of the bands, so these figures are only rough."]}, "run_times": {"this_property": ["r²SCAN single point with band energies, 5 runs (11 atoms, 288 k-points): from 17 s (bands at 136 k-points) to 36 s (bands at 950 k-points) on 16 vCPUs (AMD EPYC), summing to 2.2 min.", "BoltzTraP2, band interpolation and Boltzmann transport, 3 runs (11 atoms, 4 bands): from 2 s (360 irreducible k-points) to 5 s (950 irreducible k-points) on 4 vCPUs (AMD EPYC), summing to 10 s.", "Together these used 36 vCPU-minutes."]}}